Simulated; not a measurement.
{"formula": "K3Tl3SrI8", "space_group": "R-3m", "property": "electric field gradients and quadrupole couplings", "method": {"name": "r²SCAN+rVV10", "program": "dft", "known_error": "In our tests on 74 crystals, 83 quadrupole couplings of various elements lay typically 10% from the measured ones, and within 25% four times in five, though small ones can be far off."}, "notes": ["The gradients are for atoms at rest. Vzz is the tensor's principal value of largest size. A coupling is the size of eQVzz/h, for the isotope's tabulated quadrupole moment Q (Stone, IAEA, INDC(NDS)-0833, 2021). A site's number counts its element's sites in the structure's order.", "Spin–orbit coupling is left out, which can move the gradients at and beside Tl and I. In our tests it moved some heavy elements' by next to nothing, and Bi's in Bi₂Se₃ by over half.", "We haven't compared a gradient at Tl with measurement, so the known error doesn't cover it.", "The remaining notes are on the crystal's structure and ground state.", "Without spin–orbit coupling, the gap in r²SCAN+rVV10 of a halide of Tl or Pb is typically about 10% too narrow.", "With spin–orbit coupling a gap in r²SCAN+rVV10 is usually too narrow, so it needn't be nearer the real one than the gap without."], "caution": "Some of these results are doubtful; see the notes after them.", "values": {"sites": {"K": {"Vzz_1e21_V_per_m2": 0.31, "asymmetry": 0.56, "isotope": "39K", "quadrupole_coupling_size_MHz": 0.448, "highest_NQR_line_MHz": 0.235}, "Tl": {"Vzz_1e21_V_per_m2": 1.82, "asymmetry": 0.93}, "Sr": {"Vzz_1e21_V_per_m2": -0.098, "asymmetry": 0.0, "isotope": "87Sr", "quadrupole_coupling_size_MHz": 0.723, "highest_NQR_line_MHz": 0.12}, "I1": {"Vzz_1e21_V_per_m2": 1.14, "asymmetry": 0.0, "Vzz_axis": "along c", "isotope": "127I", "quadrupole_coupling_size_MHz": 19.0, "highest_NQR_line_MHz": 5.7}, "I2": {"Vzz_1e21_V_per_m2": -1.9, "asymmetry": 0.54, "Vzz_axis": "towards a neighbouring Sr", "isotope": "127I", "quadrupole_coupling_size_MHz": 31.7, "highest_NQR_line_MHz": 9.05}}}, "structure": {"cell": {"a": 9.821, "c": 24.326}, "sites": [["K", "9d", 0.5, 0, 0.5], ["Tl", "9e", 0.5, 0, 0], ["Sr", "3a", 0, 0, 0], ["I", "6c", 0, 0, 0.2494], ["I", "18h", 0.1575, 0.8425, 0.0787]], "relaxed_in": "r²SCAN+rVV10", "starting_structure": "a calculated one from the Alexandria database"}, "ground_state": {"method": "r²SCAN+rVV10", "program": "dft", "energy_above_hull_meV_per_atom": 23, "magnetic_order": "none"}, "notes_on_the_results": {"notes": ["By Löwdin's projections, I1's p orbital along the axis of Vzz holds 1.83 electrons, and the two across it 1.83 each on average; I2's p orbital along the axis of Vzz holds 1.85 electrons, and the two across it 1.81 each on average. These counts move charge from anions to cations, so they compare only between sites with like neighbours, and to about 0.03 electron. In our tests an imbalance of under 0.2 electron followed the gradient poorly.", "Where the asymmetry is near 1, Vzz's sign and axis say little."]}, "run_times": {"this_property": ["r²SCAN+rVV10 single point with electric field gradients (15 atoms, 4×4×4 k-mesh): 66 s on 4 vCPUs (Intel Xeon).", "r²SCAN+rVV10 single point (15 atoms, 4×4×4 k-mesh): 84 s on 4 vCPUs (Intel Xeon).", "Together these used 10 vCPU-minutes."]}}